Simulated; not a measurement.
{"property": "core-level binding energies and their shifts (XPS)", "surface": "α-cristobalite SiO₂(101) with 4.9 single silanols per nm²", "species": "What this step leaves on the surface.", "step": "Co-reactant's ligand exchange, on α-cristobalite SiO₂(101) with 4.9 single silanols per nm²: first Mn(EtCp)₂ binds at O–H and loses EtCp as EtCpH; and in this step HCOOH replaces the grafted group's EtCp with O₂CH, releasing EtCpH", "equation": "O–Mn(EtCp)* + HCOOH → O–Mn(O₂CH)* + EtCpH", "notation": "A star marks what is bound to the surface. The atoms before a grafted atom count the surface's hydrogens that its ligands have taken, and it may be bonded to more. EtCp is ethylcyclopentadienyl.", "molecules": ["Mn(EtCp)₂, bis(ethylcyclopentadienyl)manganese", "HCOOH, formic acid", "EtCpH, 1-ethylcyclopentadiene"], "structure_from": "r²SCAN+rVV10 in our DFT code relaxed it, after a search with a learned potential. Nothing here shows that the step occurs, and the product may have lower forms.", "series": ["Core levels after a step on α-cristobalite SiO₂(101) with 4.9 single silanols per nm²: first M(EtCp)₂ binds at O–H and loses EtCp as EtCpH; and in this step HCOOH replaces the grafted group's EtCp with O₂CH, releasing EtCpH, changing the central atom M", "Core levels after a step on α-cristobalite SiO₂(101) with 4.9 single silanols per nm²: first MnL₂ binds at O–H and loses L as HL; and in this step HCOOH replaces the grafted group's L with O₂CH, releasing HL, changing the ligand L", "Core levels after a step on α-cristobalite SiO₂(101) with 4.9 single silanols per nm²: first Mn(EtCp)₂ binds at O–H and loses EtCp as EtCpH; and in this step HY replaces the grafted group's EtCp with Y, releasing EtCpH, changing the molecule HY"], "slab": "The slab was cut from the bulk crystal, with two sheets of tetrahedra. Its lowest layers are held at the bulk's places, and their cut bonds are capped with H. Its top was annealed with the learned potential PET-MAD-S 1.6, and r²SCAN+rVV10 then chose among several forms. Here its cell has 66 O, 32 Si, 16 H, Mn and C in all, on 1.63 nm², which makes 0.61 of the added species per nm².", "definition": "A binding energy is the energy that takes one electron out of that atom's core shell, with the other electrons relaxed and the nuclei held, as in the main line of an X-ray photoelectron spectrum (XPS). It counts from the clean face's vacuum level, with the substrate's own lines held where they are on the clean face, as spectra are aligned in practice. A measured spectrum counts from the sample's Fermi level, and so lies several eV lower, so it's the distances between the lines here, the substrate's included, that compare with one. A shift is this line less the other, so that a positive one is a higher binding energy. Its initial-state part is the change in the depth of the shell's Kohn–Sham level without a hole, and its final-state part is the rest, which is negative where the hole is better screened. Satellites, multiplets and vibrations are left out.", "method": "Plane-wave PAW DFT in VASP 6.6.1, in r²SCAN, HSE06 and PBEsol, all on that one structure, with a cutoff of 450 eV, real-space projectors, Gaussian smearing of 0.05 eV, the Γ point, and the Coulomb kernel cut off across the vacuum. The PAW files are O, Si_GW, H, Mn_sv and C. Each energy is the difference of two self-consistent total energies, with and without the hole (ΔSCF). The hole is spherical and has no spin, and the rest of the core is frozen. The runs are spin-polarised, with the total moment held at 5 μB. The electron leaves the slab. Our own classical correction turns the thin slab, with a hole in every cell, into a thick solid with one hole. It treats the hole as a charge in a layered dielectric (after Komsa and Pasquarello, Phys. Rev. Lett. 110, 095505, 2013), whose permittivity is the slab's own answer to a field in r²SCAN. With a hole the bands' fillings are held, with few or no empty bands, so VASP's warnings of too few bands and of their order are expected. The energy is minimised until a step gains under 3 meV, or for at most 21 steps (twice, if those still gain over 30), in PBEsol from the ground state's orbitals, and then in each other functional from the last one's. That aims at the state which grows out of the ground state, though where the hole pulls an empty level down, electrons can drift into it. Charges are Bader's, from critic2, and count the hole's own. They're only a rough guide to a shift, since a hole makes its atom's basin swell, and the border between two atoms of one element moves easily. So a species' gain of Bader electrons overstates what the hole draws from the slab, most of all where its atom is bonded to the surface. A bond here is a distance within about 0.4 Å of the sum of two covalent radii.", "scale": "The calculation gives only differences, so each functional is made to match one measured line of each element, which no shift depends on: Mn 2p3/2 at 638.7 eV from the Fermi level in ferromagnetic MnP (as given by Grosvenor, 2008), with HSE06 made to match r²SCAN on Mn(MeCp)(CO)3 gas instead; O 1s at 539.9 eV in H2O gas (as given by Ozaki et al., 2016); C 1s at 290.84 eV in CH4 gas (as given by Wang and Chong, 2025); Si 2p3/2 at 107.1 eV in SiH4 gas (our estimate from the 107.3 eV that Ozaki et al., 2016 give for Si 2p, which we take for the doublet's centre). ", "known_errors": "Our lab check was on OH, water and small molecules on oxides, half of them on TiO₂. r²SCAN missed 14 measured shifts between two lines of one element in one sample by 0.30 eV on average, or 11% of their mean size (HSE06 by 0.31 eV and PBEsol by 0.29 eV), and by 1.1 at most, and had the right sign in 14 of the 14 of 0.2 eV or more. It missed 4 distances between lines of unlike elements by 0.34 eV on average, or 0.16% (HSE06 by 0.26 eV and PBEsol by 0.53 eV), and by 0.5 at most. That met our own marks. It had no case like this one, with such a species on this sort of substrate, so these values' errors may be larger. A transition metal's own line in a compound is less sure: r²SCAN missed 6 measured shifts of Ti, Cr, Fe and Co between gases by 0.45 eV on average, or 18% (HSE06 by 0.30 eV). The scale of Mn is set in a metallic crystal, and carries over to other materials less well. On such scales r²SCAN's binding energies of gases were off from measurements by -0.1 to +0.1 eV for Sn, -1.2 to -0.3 eV for Ti, -1.1 to -0.3 eV for Cr, +0.3 to +0.4 eV for Fe and +0.2 to +0.9 eV for Co (at most 0.3%), and no other element was tested. A distance between such a line and another element's has that error too, and shifts between like compounds should be surer. On the molecules by which we chose the PAW files, r²SCAN's shifts differed on average from those of all-electron PySCF, whose whole core relaxes, by 0.03 eV for O (2%; 8 molecules; 0.05 eV in the final-state part alone), 0.05 eV for C (1%; 10 molecules; 0.03 eV in the final-state part alone) and 0.18 eV for Si (7%; 6 molecules; 0.11 eV in the final-state part alone). No all-electron calculation has tested the frozen core of Mn. In tests on a few insulators and semiconductors, a line moved by 0.03 eV on average and 0.16 at most with the holes twice as far apart, at the same coverage (21 holes, in PBEsol); by 0.03 eV on average and 0.10 at most with a thicker slab (9 holes, in PBEsol); by 0.01 eV on average and 0.08 at most with a finer k-mesh (15 holes, in PBEsol); by 0.03 eV on average and 0.13 at most with a cutoff of 600 eV and exact projectors (9 holes, in r²SCAN). Between our thin slabs of one compound, the distance of the substrate's own lines from each other varies by up to about 0.4 eV (0.7 in SrTiO₃). No shift of a surface species from a free molecule was checked against measurements, and such a one also has the error of the face's vacuum level. The lines are for this coverage, and include the field of the species in the other cells. In three PBEsol tests outside metals, a quarter of the coverage moved a line by 0.14 to 0.37 eV, or 14 to 27% of the species' change to the vacuum level. A line also depends on its structure: bonds 0.02 Å shorter moved one molecule's Hf 4f by 0.22 eV.", "substrate": {"about": "Its own lines are of a hole on one atom near the clean slab's middle, which is only 4 Å under its outermost atoms, moved by their initial-state shifts to the mean of that element's atoms there.", "binding_energy_eV": {"Si 2p3/2": {"r²SCAN": 108.64, "HSE06": 108.69, "PBEsol": 108.4}, "O 1s": {"r²SCAN": 537.97, "HSE06": 537.95, "PBEsol": 537.94}}, "electronic_permittivity_in_the_slab's_middle_in_r²SCAN": 2.2, "change_of_the_vacuum_level_from_the_clean_face's_in_r²SCAN_eV": -0.24}, "lines": [{"line": "Mn 2p3/2", "atom": "Mn1", "which_is": "Mn in CHMnO2, bonded to O, and to 3 O of the surface", "atoms_like_it_with_itself": 1, "bond_lengths_ang": {"O": [2.0], "surface O": [1.89, 2.28, 2.4]}, "height_over_the_clean_face's_outermost_heavy_atom_ang": 0.4, "rerun": "One of its first runs failed, stalled or didn't settle. So r²SCAN and HSE06 were run again from r²SCAN's own ground state, and those are the values here. PBEsol's correction for the images takes the new dipole too. At first r²SCAN gave 647.31 eV.", "doubt": "Its energy was slow to settle, probably as electrons drifted into a level that the hole pulls down. So every functional's value may include some or all of that transfer, and a measured line may be split, or lie higher. The atom has a moment, so its measured line is split by the hole's spin, and this is only about the mean of those parts.", "binding_energy_eV": {"r²SCAN": 647.32, "HSE06": 647.82, "PBEsol": 647.04}, "shifts": [{"from": "free Mn(MeCp)(CO)3's Mn bonded to 8 C", "eV": {"r²SCAN": 1.27, "HSE06": 1.78, "PBEsol": 0.86}, "initial-state_part_in_r²SCAN_eV": -0.61, "final-state_part_in_r²SCAN_eV": 1.88}], "in_r²SCAN": {"bader_charge_without_and_with_the_hole_e": [1.52, 1.75], "species'_gain_of_bader_electrons_with_the_hole": 0.57, "moment_without_and_with_the_hole_muB": [4.32, 3.84], "correction_for_the_hole's_images_already_included_eV": 2.07}}, {"line": "O 1s", "atom": "O2", "which_is": "O in CHMnO2, bonded to C and Mn", "atoms_like_it_with_itself": 1, "bond_lengths_ang": {"C": [1.28], "Mn": [2.0]}, "height_over_the_clean_face's_outermost_heavy_atom_ang": 1.9, "binding_energy_eV": {"r²SCAN": 538.03, "HSE06": 538.01, "PBEsol": 538.08}, "shifts": [{"from": "the substrate's own line", "eV": {"r²SCAN": 0.06, "HSE06": 0.06, "PBEsol": 0.14}, "initial-state_part_in_r²SCAN_eV": 0.04, "final-state_part_in_r²SCAN_eV": 0.02}, {"from": "free HCOOH's O bonded to C", "eV": {"r²SCAN": -0.85, "HSE06": -0.86, "PBEsol": -0.88}, "initial-state_part_in_r²SCAN_eV": 0.52, "final-state_part_in_r²SCAN_eV": -1.37}], "in_r²SCAN": {"bader_charge_without_and_with_the_hole_e": [-1.28, -0.73], "species'_gain_of_bader_electrons_with_the_hole": 0.17, "correction_for_the_hole's_images_already_included_eV": 2.26}}, {"line": "C 1s", "atom": "C3", "which_is": "C in CHMnO2, bonded to H and 2 O", "atoms_like_it_with_itself": 1, "bond_lengths_ang": {"H": [1.1], "O": [1.24, 1.28]}, "height_over_the_clean_face's_outermost_heavy_atom_ang": 2.5, "doubt": "Its energy was slow to settle, probably as electrons drifted into a level that the hole pulls down. So every functional's value may include some or all of that transfer, and a measured line may be split, or lie higher. ", "binding_energy_eV": {"r²SCAN": 294.33, "HSE06": 294.68, "PBEsol": 294.11}, "shifts": [{"from": "free HCOOH's C bonded to H and 2 O", "eV": {"r²SCAN": -1.4, "HSE06": -1.24, "PBEsol": -1.48}, "initial-state_part_in_r²SCAN_eV": 0.02, "final-state_part_in_r²SCAN_eV": -1.42}], "in_r²SCAN": {"bader_charge_without_and_with_the_hole_e": [1.67, 0.51], "species'_gain_of_bader_electrons_with_the_hole": 0.22, "correction_for_the_hole's_images_already_included_eV": 2.25}}, {"line": "O 1s", "atom": "O4", "which_is": "O in CHMnO2, bonded to C", "atoms_like_it_with_itself": 1, "bond_lengths_ang": {"C": [1.24]}, "hydrogen_bonds": ["accepted from O, 1.47 Å from the H"], "height_over_the_clean_face's_outermost_heavy_atom_ang": 2.2, "binding_energy_eV": {"r²SCAN": 537.75, "HSE06": 537.76, "PBEsol": 537.77}, "shifts": [{"from": "the substrate's own line", "eV": {"r²SCAN": -0.22, "HSE06": -0.19, "PBEsol": -0.17}, "initial-state_part_in_r²SCAN_eV": -0.33, "final-state_part_in_r²SCAN_eV": 0.11}, {"from": "free HCOOH's O bonded to C", "eV": {"r²SCAN": -1.13, "HSE06": -1.11, "PBEsol": -1.19}, "initial-state_part_in_r²SCAN_eV": 0.15, "final-state_part_in_r²SCAN_eV": -1.28}], "in_r²SCAN": {"bader_charge_without_and_with_the_hole_e": [-1.22, -0.69], "species'_gain_of_bader_electrons_with_the_hole": 0.18, "correction_for_the_hole's_images_already_included_eV": 2.26}}, {"line": "O 1s", "atom": "O5", "which_is": "surface O bonded to H and Si, and to Mn of the species", "atoms_like_it_with_itself": 1, "bond_lengths_ang": {"H": [1.04], "Si": [1.62], "species Mn": [2.28]}, "hydrogen_bonds": ["donated to O, 1.47 Å from the H"], "height_over_the_clean_face's_outermost_heavy_atom_ang": 0.1, "binding_energy_eV": {"r²SCAN": 537.89, "HSE06": 537.91, "PBEsol": 537.86}, "shifts": [{"from": "the substrate's own line", "eV": {"r²SCAN": -0.08, "HSE06": -0.04, "PBEsol": -0.08}, "initial-state_part_in_r²SCAN_eV": -0.07, "final-state_part_in_r²SCAN_eV": -0.01}], "in_r²SCAN": {"bader_charge_without_and_with_the_hole_e": [-1.52, -0.87], "correction_for_the_hole's_images_already_included_eV": 2.07}}, {"line": "O 1s", "atom": "O6", "which_is": "surface O bonded to H and Si, and to Mn of the species", "atoms_like_it_with_itself": 1, "bond_lengths_ang": {"H": [0.97], "Si": [1.65], "species Mn": [2.4]}, "height_over_the_clean_face's_outermost_heavy_atom_ang": 0.0, "binding_energy_eV": {"r²SCAN": 539.18, "HSE06": 539.2, "PBEsol": 539.08}, "shifts": [{"from": "the substrate's own line", "eV": {"r²SCAN": 1.21, "HSE06": 1.25, "PBEsol": 1.14}, "initial-state_part_in_r²SCAN_eV": 0.84, "final-state_part_in_r²SCAN_eV": 0.37}], "in_r²SCAN": {"bader_charge_without_and_with_the_hole_e": [-1.46, -0.86], "correction_for_the_hole's_images_already_included_eV": 2.05}}, {"line": "O 1s", "atom": "O7", "which_is": "surface O bonded to Si, and to Mn of the species", "atoms_like_it_with_itself": 1, "bond_lengths_ang": {"Si": [1.58], "species Mn": [1.89]}, "height_over_the_clean_face's_outermost_heavy_atom_ang": -0.4, "binding_energy_eV": {"r²SCAN": 536.08, "HSE06": 536.02, "PBEsol": 536.2}, "shifts": [{"from": "the substrate's own line", "eV": {"r²SCAN": -1.9, "HSE06": -1.93, "PBEsol": -1.74}, "initial-state_part_in_r²SCAN_eV": -1.47, "final-state_part_in_r²SCAN_eV": -0.43}], "in_r²SCAN": {"bader_charge_without_and_with_the_hole_e": [-1.51, -0.85], "correction_for_the_hole's_images_already_included_eV": 2.01}}], "agreement_of_the_functionals": {"shifts_whose_sign_they_agree_on": 7, "shifts_whose_sign_they_disagree_on": 0, "other_shifts_within_0.1_eV_of_zero_in_one_or_more": 2, "their_mean_span": "0.19 eV, or 21% of the shifts' mean size"}, "clean_face's_top_atoms'_binding_energies_in_r²SCAN_eV": ["O bonded to H and Si, 0.3 Å deep: 538.52", "O bonded to 2 Si, 1.3 Å deep: 538.13", "O bonded to 2 Si, 1.9 Å deep: 538.04", "O bonded to 2 Si, 2.9 Å deep: 537.98"], "structure": {"about": "In Å, with z along the outward normal. The atoms with lines are numbered, and the rest of the species and the slab's nearest atoms follow.", "cell_ang": [[12.857, 0.0, 0.0], [-2.052, 12.692, 0.0], [0.0, 0.0, 22.0]], "atoms": ["Mn1 0.00 0.00 0.00", "O2 0.65 1.16 1.49", "C3 1.80 1.19 2.04", "O4 2.79 0.51 1.74", "O5 2.12 -0.78 -0.29", "O6 -1.19 2.04 -0.42", "O7 -1.19 -1.22 -0.81", "H 1.90 1.91 2.87", "H -0.85 2.52 0.34", "H 2.52 -0.31 0.54", "Si -1.38 -1.94 -2.21", "Si 2.45 -0.25 -1.79", "Si -1.21 2.84 -1.86", "O 1.06 0.52 -2.18", "O -1.08 1.70 -2.99", "O 0.02 3.88 -1.80", "O -0.84 -0.93 -3.40", "O 3.69 0.78 -1.77", "O -0.54 -3.32 -2.33", "O -2.90 -2.36 -2.56", "O 2.67 -1.42 -2.88", "O -2.59 3.63 -2.13", "Si -0.08 0.48 -3.35", "O -4.29 -0.18 -2.26"]}, "run_times": ["the ground state of a slab in VASP, in PBEsol and then r²SCAN and then HSE06, with its answer to a field (116 atoms): 3,183 s on 16 vCPUs (AMD EPYC).", "a core hole of a slab in VASP, in PBEsol and then r²SCAN and then HSE06, 7 runs (116 atoms): 1,195 to 2,153 s each on 16 vCPUs (AMD EPYC, Intel Xeon).", "a core hole of a slab in VASP, in r²SCAN and then HSE06 (116 atoms): 2,205 s on 16 vCPUs (AMD EPYC)."]}